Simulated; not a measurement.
{"formula": "NiMnI4", "space_group": "R-3m", "property": "magnetic ordering temperature, exchange couplings and magnons", "method": {"name": "r²SCAN+U+rVV10 (U = 2.4 eV on Ni and 1.7 eV on Mn) fit to collinear orders' energies, with a classical Monte Carlo", "program": "The DFT code and UppASD 6.0.2", "known_error": "On oxides and fluorides with a U it was mostly too low, and came within a quarter of the measured ordering temperature for 7 of 9 in our first test but only 1 of 11 in a second, where it gave 0.1 to 2 times the measured one, and it was far too high for a ferromagnetic iodide."}, "notes": ["These values belong to the calculated collinear order, which may well not be the real one, and another order would have others.", "The couplings are from the energies of collinear orders, with the relaxed crystal held. 17 runs were made, in cells of up to 24 atoms. The k-meshes have 18 to 64 points.", "The Curie–Weiss temperature is much rougher than an ordering temperature, and can have the wrong sign where couplings compete.", "A coupling's neighbours are the number of such pairs that an atom of its first site has, on average.", "With a U the couplings and magnons may still be too strong. Classical spins order too low, which can hide that in the temperature.", "The values leave out spin–orbit coupling.", "The remaining notes are on the crystal's structure and ground state.", "In our tests on five chlorides and bromides, the gap in r²SCAN with a U was up to 1.5 eV too narrow.", "With spin–orbit coupling a gap in r²SCAN+U+rVV10 is usually too narrow, so it needn't be nearer the real one than the gap without.", "r²SCAN+U+rVV10 can choose the wrong magnetic order, or give one to a crystal that really has none."], "caution": "Some of these results are doubtful; see the notes after them.", "values": {"curie_temperature_K": null, "mean_field_temperature_K": null, "curie_weiss_temperature_K": 1.2, "model_keeps_the_order": null, "magnon_bandwidth_meV": null, "mean_spins_with_what_they_induce_μB": {"Ni": 2.0, "Mn": 5.0}, "chief_couplings": [{"pair": "Ni–Ni", "distance_Å": 4.04, "neighbours": 6, "spins": "parallel", "J_meV": 4.01}, {"pair": "Ni–Ni", "distance_Å": 6.99, "neighbours": 6, "spins": "parallel", "J_meV": 0.49}, {"pair": "Ni–Ni", "distance_Å": 8.07, "neighbours": 6, "spins": "parallel", "J_meV": -1.58}, {"pair": "Mn–Mn", "distance_Å": 4.04, "neighbours": 6, "spins": "parallel", "J_meV": 0.43}, {"pair": "Mn–Mn", "distance_Å": 8.07, "neighbours": 6, "spins": "parallel", "J_meV": -0.46}, {"pair": "Ni–Mn", "distance_Å": 7.15, "neighbours": 6, "spins": "opposed", "J_meV": -0.47}]}, "structure": {"cell": {"a": 4.037, "c": 40.58}, "sites": [["Ni", "3a", 0, 0, 0], ["Mn", "3b", 0, 0, 0.5], ["I", "6c", 0, 0, 0.2088], ["I", "6c", 0, 0, 0.3709]], "relaxed_in": "r²SCAN+U+rVV10 (U = 2.4 eV on Ni and 1.7 eV on Mn)", "starting_structure": "a calculated one, made by putting other elements into a structure from the Materials Project or the Crystallography Open Database and relaxing it with the learned potential PET-OMat"}, "ground_state": {"method": "r²SCAN+U+rVV10", "program": "dft", "energy_above_hull_meV_per_atom": 9, "magnetic_order": "ferrimagnetic"}, "notes_on_the_results": {"notes": ["They are fitted to E = −Σ J e·e over pairs of unit vectors, so a positive J favours parallel spins. There are 7 couplings, out to 8.1 Å, which take in those of longer bonds. Of the couplings, 1 is too small to tell from none, and taken as none. The fit misses the energies by 0.28 meV per spin, where those energies span 12 meV per spin. So large a misfit could hide weak couplings that matter, so the results are rough.", "All of one atom's couplings add up to: Ni +20.3, Mn +2.62 meV. In such a sum each counts as positive where it favours this order. In the model, parallel spins lie 2.8 meV per spin above this order, with the structure held.", "Cooled in UppASD, the model ends in a spiral or canted state, 0.26 meV per spin below this order. That gain is 4.4% of the cooled state's energy. In that state the Ni–Ni pairs at 4.04 Å that are parallel in this order have a mean cosine of +0.78, and the Ni–Ni pairs at 8.07 Å that are parallel in this order have a mean cosine of +0.26. The gain is under twice what the fit misses its own energies by, so it doesn't show which state is really lower.", "In a classical Monte Carlo (UppASD) the cooled state orders at 17 K, against 70 K in mean field. Since that state isn't the collinear order that was calculated, neither of its temperatures is given as a value. In a ferrimagnet the Curie–Weiss temperature describes only the susceptibility far above the transition, and says little about the transition itself.", "With the same couplings, quantum spins that all had one S would have mean-field and Curie–Weiss temperatures (S + 1)/S times as large as these classical ones. But the model's moments differ in size, and if the real spins do too, no such factor holds."]}, "run_times": {"this_property": ["r²SCAN+U+rVV10 single point, 5 runs (spin-polarised): from 19 s (6 atoms, 64 k-points) to 43 s (12 atoms, 30 k-points) on 4 vCPUs (Intel Xeon), summing to 2.6 min.", "r²SCAN+U+rVV10 single point, 12 runs (24 atoms, spin-polarised): from 13 s (20 k-points) to 44 s (18 k-points) on 16 vCPUs, summing to 5.2 min.", "UppASD, classical Heisenberg Monte Carlo temperature scan with the model's ground state (2 spins and 21 couplings per cell, supercells of some thousands of spins): 1.8 min on 16 vCPUs (AMD EPYC).", "Together these used 2.0 vCPU-hours."]}}